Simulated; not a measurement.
{"formula": "TiCrFeAl", "space_group": "F-43m", "property": "band gap and magnetic moments under pressure", "method": {"name": "r²SCAN, from cells of slightly less and more volume with the shape and atoms relaxed, at 0 K", "program": "dft", "known_error": "In our tests of r²SCAN on nine mostly stiff crystals without moments, the gap's dE/d ln V was on average 1.0 eV from the measured one and its dE/dP 7 meV per GPa, though a soft crystal's error per GPa can be many times that, and those tests say nothing of a magnet's slopes."}, "notes": ["The remaining notes are on the crystal's structure and ground state.", "r²SCAN puts the magnetic metals Cr, Fe and Co too low in energy beside many of their compounds, so one that has been made can seem unstable, most of all where that element is among its competing phases.", "In an intermetallic compound, boride, carbide or silicide of a transition metal, the gap in r²SCAN can be too wide as well as too narrow.", "r²SCAN can choose the wrong magnetic order, or give one to a crystal that really has none."], "values": {"gap_slope_with_pressure_meV_per_GPa": -13.5, "gap_slope_with_log_volume_eV": 1.93, "least_direct_gap_slope_with_log_volume_eV": 2.0, "log_moment_slope_with_log_volume": 1.19, "hydrostatic_bulk_modulus_GPa": 143}, "structure": {"cell": {"a": 5.968}, "sites": [["Ti", "4a", 0, 0, 0], ["Cr", "4c", 0.25, 0.25, 0.25], ["Fe", "4d", 0.75, 0.75, 0.75], ["Al", "4b", 0.5, 0.5, 0.5]], "relaxed_in": "r²SCAN", "starting_structure": "a calculated one from the Open Quantum Materials Database"}, "ground_state": {"method": "r²SCAN", "program": "dft", "energy_above_hull_meV_per_atom": 4, "band_gap_eV": 0.53, "magnetic_order": "ferromagnetic"}, "notes_on_the_results": {"notes": ["With 2% less and more volume (steps of 0.02 in ln V), and the shape and atoms relaxed, in the same magnetic order, the pressure changes by +3.01 and −2.71 GPa, which is a bulk modulus of 143 GPa.", "The r²SCAN gap changes by −38 meV when squeezed and by +39 meV when stretched, so dE/d ln V is 1.93 eV and dE/dP is −13.5 meV per GPa.", "The least direct gap changes by −38 meV when squeezed and by +41 meV when stretched, so its dE/d ln V is 2.00 eV and its dE/dP is −14.0 meV per GPa.", "The integral of the spin density's size, which is 1.12 μB per atom, changes by −2.35% when squeezed and by +2.42% when stretched, so d ln m/d ln V is 1.19. The net moment doesn't change."]}, "run_times": {"this_property": ["r²SCAN relaxation in a fixed cell, 3 runs (4 atoms, 9×9×9 k-mesh, spin-polarised, 1 step): 10 to 11 s each on 4 vCPUs (AMD EPYC), summing to 32 s.", "r²SCAN single point with band energies, 3 runs (4 atoms, 9×9×9 k-mesh, bands at 36 k-points, spin-polarised): 10 to 12 s each on 4 vCPUs (AMD EPYC), summing to 33 s.", "Together these used 4.3 vCPU-minutes."]}}